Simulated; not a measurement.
{"subject": "Diffusion of one Ru adatom at a B step (with a triangular microfacet) of Ag(111)", "series": ["Adatoms at a B step (with a triangular microfacet) of Ag(111), in which the adatom changes", "Ru adatoms at a B step (with a triangular microfacet) of metals' close-packed faces, in which the substrate's metal changes"], "substrate": "The cell has Ag₉₆ and one adatom, in 11.53 × 13.52 Å at 90°, and is 25.5 Å high. It was cut from the fcc crystal (a = 4.077 Å in r²SCAN+rVV10), with close-packed rows along x, and its lowest 48 atoms are held. The slab is the vicinal (3 3 2) face, whose straight steps have no kinks and lie only five or six rows apart. The clean slab was relaxed in each semilocal method, also from one random shake, which found nothing lower by over 0.02 eV. No other reconstruction was tried, whatever the real face does.", "method": {"r²SCAN+rVV10": "Plane-wave PAW in the DFT code, with a cutoff of 450 eV (the middle of a smooth one), 3 × 3 k-points centred on Γ, Gaussian smearing of 0.15 eV extrapolated to zero, and a dipole correction. Spin is collinear, with a free moment. Each site and saddle is converged to 0.03 eV/Å on DFT's own forces, and each saddle's DFT curvature along its path is negative or nearly zero, unless a doubt says otherwise. Forces had an SCF tolerance of 1e-6 eV an atom, which is looser than the default. Each energy had the default, and the program's search for lower electronic states.", "PBEsol": "Converged in the same way at its own lattice constant (-0.6%), with a cutoff of 420 eV. r²SCAN+rVV10's points didn't give its barriers, so it had a search of its own, from those paths.", "RPBE": "Converged in the same way at its own lattice constant (+3.3%), with a cutoff of 420 eV. Its points began at r²SCAN+rVV10's, and it had no search of its own for other sites or paths.", "search": "The learned potential PET-MAD-S v1.6.0 and then PET-OMat-S v1.0.0, corrected to this case's 44 r²SCAN+rVV10 points, proposed the structures. From 18 unlike places it found 9 sites and traced 5 paths between sites, and 3 exchanges with one surface atom, of which DFT followed the lowest if it came within about 0.6 eV of the hops. Every energy here is DFT's, but which sites a saddle joins, and the stability of each point in other directions, rest on that corrected potential.", "left_out": "The energies have no zero-point or thermal part, and no spin–orbit coupling. The cell is neutral, and the surface has no defects but those named."}, "known_errors": ["Against 5 measured barriers along steps, r²SCAN+rVV10's median error is 35% (0.27 eV), and against 10 measured Ehrlich–Schwoebel barriers it is 0.15 eV (120% of their mean size), with 0.68 eV the worst. PBEsol's are 39% and 136%, and RPBE's 30% and 98%. Always guessing the median measured value would err by 18% and 0.05 eV (44%), so both miss our marks. It was noticed afterwards that one measured descent probably counts from a trap at the step's brink. Counted so, r²SCAN+rVV10's median error falls to 0.10 eV (85%), which still misses. Real steps have kinks, at which descent can be easier. On flat faces, mostly of metals, r²SCAN+rVV10's barriers have a median error of 26% against 87 measurements, which misses our mark of 20%.", "Against 26 measured adsorption energies of metal atoms, nearly all on metals, r²SCAN+rVV10's median error is 26% (0.53 eV; always guessing the measured median gives 15%), and it binds too strongly in 21. That misses our mark of 10%.", "A harder search from other starts, begun on another potential, was made for 7 random cases of this sort (1 slower one had not ended, and may do worse). It changed none of 27 barriers by over 0.03 eV, and 1 more had a value in only one of the searches. Rearranged structures are only met by chance, and it met one over 0.1 eV below the usual search's lowest in none of those cases.", "In 4 random cases at steps, one more layer with a finer k-mesh and more vacuum changed barriers by a mean of 0.02 eV (4% of their mean size) and at most 0.05 eV, and adsorption energies by a mean of 0.01 eV (1% or less of their mean size) and at most 0.01 eV. It changed one case's Ehrlich–Schwoebel barriers by more, from +0.09 to -0.06 eV by a hop, and from -0.07 to -0.16 by exchange. Wider terraces weren't tried. "], "meanings": "An adsorption energy is from the clean slab and the free atom, and is negative where the atom binds. The terrace's hop runs along the step, between the first and second rows behind the edge's own. A barrier for descending counts from the lowest site at the brink, or from the terrace's if the brink has none. An Ehrlich–Schwoebel barrier is the descent's saddle less that of the terrace's hop. In an exchange the adatom takes the place of an atom of the edge, and pushes it out to the step's foot. Exchange on the terrace and along the foot isn't covered, though on some (100) faces it is the terrace's easier move.", "doubts": ["Some of these results are doubtful; see the notes after them."], "energies_eV": {"barrier for hopping on the terrace": {"r²SCAN+rVV10": 0.022, "PBEsol": 0.028, "RPBE": 0.028}, "barrier for hopping along the step's foot": {"r²SCAN+rVV10": 0.466, "PBEsol": 0.5, "RPBE": 0.399}, "barrier for descending by a hop": {"r²SCAN+rVV10": 0.609, "PBEsol": 0.802, "RPBE": 0.575}, "Ehrlich–Schwoebel barrier, by a hop": {"r²SCAN+rVV10": 0.591, "PBEsol": 0.718, "RPBE": 0.494}, "barrier for descending by exchange": {"r²SCAN+rVV10": 0.027, "PBEsol": 0.002, "RPBE": 0.011}, "Ehrlich–Schwoebel barrier, by exchange": {"r²SCAN+rVV10": 0.009, "PBEsol": -0.082, "RPBE": -0.07}, "energy at the step's foot, from the terrace": {"r²SCAN+rVV10": -0.873, "PBEsol": -1.021, "RPBE": -0.711}, "adsorption energy at the step's foot": {"r²SCAN+rVV10": -3.587, "PBEsol": -4.148, "RPBE": -2.76}, "adsorption energy in the rearranged structure": {"r²SCAN+rVV10": -3.979}}, "agreement_between_methods": ["The barrier for hopping along the step's foot spans 0.101 eV among these 3 methods, or 22% of their mean size.", "The adsorption energy at the step's foot spans 1.388 eV among these 3 methods, or 40% of their mean size.", "Of descent by a hop and descent by exchange, descent by exchange is lower in r²SCAN+rVV10, PBEsol and RPBE."], "rates_per_second": {"about": "At 25, 100, 250 and 400 °C, for crossing one copy of that saddle from the site that its barrier counts from, by transition-state theory with no tunnelling or recrossing. Every method takes r²SCAN+rVV10's prefactors, which treat the adatom alone, on a held slab, as a quantum harmonic oscillator. The prefactors haven't been checked against measurements, and an error of 0.1 eV in a barrier changes a rate 49-fold at 25 °C and 5.6-fold at 400 °C.", "hopping on the terrace": {"prefactor": "1.7e12, 1.7e12, 1.7e12, 1.7e12 (from vibrations of 2.1, 2.2 and 4.1 THz at the site, and 2.8 and 4.2 THz across the saddle)", "note": "The barrier is under 3 kT from 25 °C in r²SCAN+rVV10, PBEsol and RPBE. The motion is then no longer by separate hops, and the rate is only a scale.", "r²SCAN+rVV10": "7.0e11, 8.4e11, 1.0e12, 1.1e12", "PBEsol": "5.6e11, 6.9e11, 8.9e11, 1.0e12", "RPBE": "5.6e11, 6.9e11, 8.9e11, 1.0e12", "fastest_over_slowest": "1.3, 1.2, 1.1, 1.1"}, "hopping along the step's foot": {"prefactor": "2.3e12, 2.3e12, 2.3e12, 2.3e12 (from vibrations of 2.5, 3.7 and 4.0 THz at the site, and 3.7 and 4.4 THz across the saddle)", "r²SCAN+rVV10": "3.0e4, 1.1e6, 7.3e7, 7.3e8", "PBEsol": "8.0e3, 4.0e5, 3.4e7, 4.1e8", "RPBE": "4.1e5, 9.2e6, 3.2e8, 2.3e9", "fastest_over_slowest": "51, 23, 9.4, 5.7"}, "descending by a hop": {"prefactor": "1.8e12, 1.8e12, 1.8e12, 1.8e12 (from vibrations of 1.3, 3.2 and 4.2 THz at the site, and 2.6 and 3.8 THz across the saddle)", "r²SCAN+rVV10": "9.4e1, 1.1e4, 2.5e6, 5.1e7", "PBEsol": "5.1e-2, 2.7e1, 3.4e4, 1.8e6", "RPBE": "3.5e2, 3.2e4, 5.3e6, 9.1e7", "fastest_over_slowest": "6.9e3, 1.2e3, 1.5e2, 50"}, "descending by exchange": {"prefactor": "1.7e12, 1.7e12, 1.7e12, 1.7e12 (assumed to be that for hopping on the terrace, so these rates may be tenfold off or more)", "note": "The barrier is under 3 kT from 25 °C in r²SCAN+rVV10, PBEsol and RPBE. The motion is then no longer by separate hops, and the rate is only a scale.", "r²SCAN+rVV10": "5.8e11, 7.2e11, 9.1e11, 1.0e12", "PBEsol": "1.5e12, 1.6e12, 1.6e12, 1.6e12", "RPBE": "1.1e12, 1.2e12, 1.3e12, 1.4e12", "fastest_over_slowest": "2.6, 2.2, 1.7, 1.5"}}, "sites_and_saddles_in_r²SCAN+rVV10": {"terrace site": {"nearest_neighbours_A": "2 Ag at 2.67, 1 Ag at 2.68", "distance_beyond_the_edge's_row_A": -3.23, "height_over_the_edge's_row_A": 2.1, "most_displaced_atom_of_the_slab": "Ag, by 0.08 Å", "adatom's_Bader_charge_e": 0.16, "adatom's_Hirshfeld_moment_muB": 2.87, "cell's_moment_muB": 2.79, "change_in_the_work_function_eV": -0.2, "atoms_around_the_adatom_A": "Ru 0.00 0.00 0.00; Ag -1.51 1.16 -1.88; Ag 1.51 1.16 -1.88; Ag 0.00 -1.36 -2.31; Ag 0.00 3.50 -1.47; Ag 2.87 -1.31 -2.25; Ag -2.87 -1.31 -2.25"}, "saddle on the terrace": {"energy_over_the_terrace_site_eV": 0.022, "nearest_neighbours_A": "2 Ag at 2.63, 1 Ag at 2.82", "distance_beyond_the_edge's_row_A": -3.85, "height_over_the_edge's_row_A": 2.08, "most_displaced_atom_of_the_slab": "Ag, by 0.17 Å", "adatom's_Bader_charge_e": 0.15, "adatom's_Hirshfeld_moment_muB": 2.83, "cell's_moment_muB": 2.75, "change_in_the_work_function_eV": -0.19, "adatom's_rough_share_of_the_motion_along_the_path": 0.77, "atoms_around_the_adatom_A": "Ru 0.00 0.00 0.00; Ag -1.10 -0.78 -2.26; Ag 0.48 1.86 -1.80; Ag 1.82 -0.70 -2.04; Ag -2.38 1.66 -1.60; Ag 0.40 -3.16 -2.56; Ag 3.31 1.74 -1.70"}, "site at the brink": {"energy_over_the_terrace_site_eV": 0.003, "nearest_neighbours_A": "1 Ag at 2.61, 1 Ag at 2.62, 1 Ag at 2.93, 1 Ag at 2.95", "distance_beyond_the_edge's_row_A": -1.13, "height_over_the_edge's_row_A": 1.96, "most_displaced_atom_of_the_slab": "Ag, by 0.32 Å", "adatom's_Bader_charge_e": 0.12, "adatom's_Hirshfeld_moment_muB": 2.74, "cell's_moment_muB": 2.59, "change_in_the_work_function_eV": -0.15, "atoms_around_the_adatom_A": "Ru 0.00 0.00 0.00; Ag -0.80 -1.10 -2.22; Ag 0.83 1.75 -1.77; Ag -2.03 1.36 -1.61; Ag 2.05 -0.91 -1.91; Ag 3.63 1.47 -1.72; Ag -3.63 -0.99 -2.06; Ag 0.70 -3.43 -2.49; Ag 0.70 0.34 -4.24"}, "saddle of the descent by a hop": {"energy_over_the_terrace_site_eV": 0.613, "nearest_neighbours_A": "2 Ag at 2.64", "distance_beyond_the_edge's_row_A": 1.17, "height_over_the_edge's_row_A": 1.82, "most_displaced_atom_of_the_slab": "Ag, by 0.07 Å", "adatom's_Bader_charge_e": 0.14, "adatom's_Hirshfeld_moment_muB": 3.06, "cell's_moment_muB": 2.93, "change_in_the_work_function_eV": -0.18, "adatom's_rough_share_of_the_motion_along_the_path": 0.93, "atoms_around_the_adatom_A": "Ru 0.00 0.00 0.00; Ag -1.51 -0.84 -2.00; Ag 1.51 -0.84 -2.00; Ag 0.00 -3.23 -2.32; Ag 0.00 0.53 -3.99; Ag 4.34 -0.84 -2.00; Ag -4.34 -0.84 -2.00; Ag 1.44 2.96 -3.60; Ag -1.44 2.96 -3.60"}, "saddle of the descent by exchange": {"energy_over_the_terrace_site_eV": 0.03, "nearest_neighbours_A": "2 Ag at 2.61, 1 Ag at 2.79, 1 Ag at 2.93", "distance_beyond_the_edge's_row_A": -0.99, "height_over_the_edge's_row_A": 1.77, "most_displaced_atom_of_the_slab": "Ag, by 0.75 Å", "adatom's_Bader_charge_e": 0.12, "adatom's_Hirshfeld_moment_muB": 2.69, "cell's_moment_muB": 2.55, "change_in_the_work_function_eV": -0.11, "adatom's_rough_share_of_the_motion_along_the_path": 0.29, "atoms_around_the_adatom_A": "Ru 0.00 0.00 0.00; Ag -0.58 2.02 -1.55; Ag 1.06 -1.29 -2.01; Ag -1.83 -1.08 -1.81; Ag 2.22 1.21 -1.48; Ag -3.32 1.31 -1.55; Ag -0.45 0.20 -4.01"}, "site at the step's foot": {"energy_over_the_terrace_site_eV": -0.873, "nearest_neighbours_A": "1 Ag at 2.67, 2 Ag at 2.76, 2 Ag at 2.77", "distance_beyond_the_edge's_row_A": 2.39, "height_over_the_edge's_row_A": -0.14, "most_displaced_atom_of_the_slab": "Ag, by 0.17 Å", "adatom's_Bader_charge_e": 0.14, "adatom's_Hirshfeld_moment_muB": 2.64, "cell's_moment_muB": 2.75, "change_in_the_work_function_eV": -0.03, "atoms_around_the_adatom_A": "Ru 0.00 0.00 0.00; Ag 0.00 -1.08 -2.44; Ag -1.46 1.43 -1.86; Ag 1.46 1.43 -1.86; Ag -1.44 -2.36 -0.24; Ag 1.45 -2.36 -0.24; Ag -2.88 -1.00 -2.28; Ag 2.88 -1.00 -2.28; Ag 0.00 3.84 -1.46"}, "saddle along the step's foot": {"energy_over_the_terrace_site_eV": -0.407, "nearest_neighbours_A": "2 Ag at 2.61, 2 Ag at 2.81", "distance_beyond_the_edge's_row_A": 2.34, "height_over_the_edge's_row_A": -0.14, "most_displaced_atom_of_the_slab": "Ag, by 0.31 Å", "adatom's_Bader_charge_e": 0.14, "adatom's_Hirshfeld_moment_muB": 2.63, "cell's_moment_muB": 2.52, "change_in_the_work_function_eV": -0.02, "adatom's_rough_share_of_the_motion_along_the_path": 0.84, "atoms_around_the_adatom_A": "Ru 0.00 0.00 0.00; Ag 0.00 1.63 -2.04; Ag 0.00 -2.61 -0.16; Ag 1.42 -0.96 -2.23; Ag -1.42 -0.95 -2.23; Ag 2.84 -2.32 -0.22; Ag -2.84 -2.32 -0.22; Ag 2.86 1.46 -1.82; Ag -2.86 1.46 -1.82"}, "rearranged structure": {"energy_over_the_terrace_site_eV": -1.265, "nearest_neighbours_A": "1 Ag at 2.71, 1 Ag at 2.77, 1 Ag at 2.78, 1 Ag at 2.79, 1 Ag at 2.81, 1 Ag at 2.83, 1 Ag at 2.85, 1 Ag at 2.86", "distance_beyond_the_edge's_row_A": 0.0, "height_over_the_edge's_row_A": -0.12, "most_displaced_atom_of_the_slab": "Ag, by 2.79 Å, with its neighbours 1 Ag at 2.74, 1 Ru at 2.78, 1 Ag at 2.80, 1 Ag at 2.82, 1 Ag at 2.84 Å", "adatom's_Bader_charge_e": 0.06, "adatom's_Hirshfeld_moment_muB": 2.03, "cell's_moment_muB": 2.0, "change_in_the_work_function_eV": 0.02, "atoms_around_the_adatom_A": "Ru 0.00 0.00 0.00; Ag 0.04 -1.18 -2.44; Ag 1.48 1.38 -1.90; Ag -1.35 2.37 0.51; Ag -1.42 1.31 -2.01; Ag -1.41 -2.42 -0.21; Ag 1.44 -2.43 -0.21; Ag -2.84 0.01 0.17; Ag 2.86 -0.02 0.12; Ag -2.85 -1.17 -2.40; Ag 2.90 -1.15 -2.41; Ag 0.04 3.79 -1.46"}}, "clean_surface": {"work_function_eV": {"r²SCAN+rVV10": 4.37, "PBEsol": 4.46, "RPBE": 4.12}}, "free_atom": {"moment_muB": {"r²SCAN+rVV10": 4.0, "PBEsol": 4.0, "RPBE": 4.0}}, "notes_on_the_results": {"doubts": ["The search met a structure in which the atom has gone beneath the surface, or displaced or reacted with its atoms, and which is 0.39 eV lower in r²SCAN+rVV10 and 0.64 eV lower in PBEsol. So any barriers are those of a metastable adatom. In r²SCAN+rVV10 that structure is the exchange's end."]}, "run_times": ["r²SCAN+rVV10 relaxation of a bulk metal in the DFT code (1 atoms): 8 s on 8 vCPUs (AMD EPYC).", "r²SCAN+rVV10 relaxation of a clean slab (96 atoms): 615 s on 16 vCPUs (AMD EPYC).", "search for sites and paths on the learned potential PET-MAD-S v1.6.0 (97 atoms): 623 s on 8 vCPUs (AMD EPYC).", "r²SCAN+rVV10 single points that steer the search in the DFT code, 12 runs (97 atoms): 18 to 38 s each on one H100.", "search for sites and paths on the learned potential PET-OMat-S v1.0.0, corrected to the DFT points so far, 11 runs (97 atoms): 165 to 730 s each on 8 vCPUs (AMD EPYC, Intel Xeon).", "r²SCAN+rVV10 points that settle a minimum, and its search for lower states, in the DFT code, 7 runs (97 atoms): 41 to 85 s each on one H100.", "r²SCAN+rVV10 points that settle a saddle, and its search for lower states, in the DFT code, 5 runs (97 atoms): 64 to 87 s each on one H100.", "r²SCAN+rVV10 single point of a clean slab, with the search for lower states, in the DFT code (96 atoms): 610 s on 16 vCPUs (AMD EPYC).", "r²SCAN+rVV10 states of a free atom in the DFT code (1 atoms): 40 s on 8 vCPUs (AMD EPYC).", "r²SCAN+rVV10 single points for the adatom's vibrations in the DFT code, 6 runs (97 atoms): 64 to 140 s each on one H100.", "PBEsol relaxation of a bulk metal in the DFT code (1 atoms): 8 s on 8 vCPUs (AMD EPYC).", "PBEsol relaxation of a clean slab, 2 runs (96 atoms): 49 to 337 s each on 16 vCPUs (AMD EPYC).", "PBEsol single point of a clean slab, with the search for lower states, in the DFT code (96 atoms): 371 s on 16 vCPUs (AMD EPYC).", "PBEsol states of a free atom in the DFT code (1 atoms): 14 s on 8 vCPUs (AMD EPYC).", "PBEsol points that settle a saddle, and its search for lower states, in the DFT code, 5 runs (97 atoms): 46 to 78 s each on one H100.", "PBEsol points that settle a minimum, and its search for lower states, in the DFT code, 6 runs (97 atoms): 31 to 121 s each on one H100.", "PBEsol single points that steer the search in the DFT code, 4 runs (97 atoms): 19 to 21 s each on one H100.", "RPBE relaxation of a bulk metal in the DFT code (1 atoms): 8 s on 8 vCPUs (AMD EPYC).", "RPBE relaxation of a clean slab, 2 runs (96 atoms): 40 to 499 s each on 16 vCPUs (AMD EPYC).", "RPBE single point of a clean slab, with the search for lower states, in the DFT code (96 atoms): 484 s on 16 vCPUs (AMD EPYC).", "RPBE states of a free atom in the DFT code (1 atoms): 16 s on 8 vCPUs (AMD EPYC).", "RPBE points that settle a saddle, and its search for lower states, in the DFT code, 5 runs (97 atoms): 45 to 74 s each on one H100.", "RPBE points that settle a minimum, and its search for lower states, in the DFT code, 5 runs (97 atoms): 38 to 48 s each on one H100."]}